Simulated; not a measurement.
{"formula": "HgZnS2", "space_group": "Cm", "property": "dielectric response", "method": {"name": "r²SCAN perturbation theory, at 0 K", "program": "dft", "known_error": "In our tests against measurements, in r²SCAN, electronic permittivities of main-group and closed-shell compounds were typically 4% too high (65 crystals), and static ones under 20 were 4% off (85, mostly measured at room temperature)."}, "notes": ["In our tests on crystals that have gaps under 1.5 eV and no Pb or Bi, the electronic permittivity was up to 40% off.", "The indices and the reflectance, at normal incidence, hold well below the gap and above the vibrations, and the polarisability is by Clausius and Mossotti's relation. A single permittivity is a mean over directions, and the single index and the reflectance follow from the mean electronic permittivity. The principal indices are listed lowest first, and the birefringence is their spread.", "Tensors have x along a and y in the plane of a and b, and a Born tensor is that of the atom at its site's listed position, with a row for each direction of the field. An element's sites are numbered in the structure's order.", "The listed frequencies are harmonic, at Γ and transverse, with each degenerate set given once. Stability away from Γ wasn't calculated.", "The static permittivity is for a cell that keeps its shape, so it leaves out any part from a piezoelectric strain.", "The values leave out spin–orbit coupling."], "caution": "Some of these results are doubtful; see the notes after them.", "values": {"static_permittivity": 14.4, "electronic_permittivity": 7.09, "ionic_permittivity": 7.3, "refractive_index": 2.66, "principal_refractive_indices": [2.641, 2.654, 2.693], "birefringence": 0.052, "reflectance_below_the_gap": 0.206, "electronic_polarisability_Å3_per_formula_unit": 14.4, "static_permittivity_tensor": [[14.5, 0, -0.6], [0, 16.0, 0], [-0.6, 0, 12.7]], "electronic_permittivity_tensor": [[6.99, 0, -0.07], [0, 7.04, 0], [-0.07, 0, 7.23]], "born_charges_e": [{"site": "Hg1", "mean": 2.61, "tensor": [[2.62, 0, 0.17], [0, 2.62, 0], [-0.16, 0, 2.59]]}, {"site": "Hg2", "mean": 2.62, "tensor": [[2.62, 0, -0.23], [0, 2.65, 0], [0.16, 0, 2.6]]}, {"site": "Zn1", "mean": 2.13, "tensor": [[2.13, 0, -0.24], [0, 2.04, 0], [0.11, 0, 2.2]]}, {"site": "Zn2", "mean": 2.11, "tensor": [[2.1, 0, 0.22], [0, 2.13, 0], [-0.21, 0, 2.12]]}, {"site": "S1", "mean": -2.32, "tensor": [[-2.35, 0, 0.04], [0, -2.27, 0], [-0.03, 0, -2.36]]}, {"site": "S2", "mean": -2.43, "tensor": [[-2.35, 0, -0.01], [0, -2.42, 0], [0.09, 0, -2.51]]}, {"site": "S3", "mean": -2.41, "tensor": [[-2.41, 0, 0.07], [0, -2.47, 0], [0.04, 0, -2.36]]}, {"site": "S4", "mean": -2.31, "tensor": [[-2.37, 0, -0.02], [0, -2.28, 0], [0, 0, -2.28]]}], "infrared_active_frequencies_cm-1": [22, 34, 43, 54, 65, 73, 121, 144, 167, 202, 216, 224, 233, 249, 271, 272, 278, 289, 309, 315, 322], "permittivity_that_each_adds": [0.02, 0.2, 1.17, 0.19, 0.63, 0.0, 0.28, 0.02, 0.03, 1.58, 1.37, 0.0, 1.37, 0.09, 0.19, 0.01, 0.02, 0.05, 0.03, 0.03, 0.02], "other_optical_frequencies_cm-1": [], "highest_polar_longitudinal_frequency_cm-1": 328}, "structure": {"cell": {"a": 13.21, "b": 3.96, "c": 6.98, "beta": 99.4}, "sites": [["Hg", "2a", 0, 0, 0], ["Hg", "2a", 0.2428, 0, 0.7271], ["Zn", "2a", 0.4916, 0, 0.4785], ["Zn", "2a", 0.7483, 0, 0.2392], ["S", "2a", 0.1968, 0, 0.0686], ["S", "2a", 0.4386, 0, 0.7799], ["S", "2a", 0.6703, 0, 0.5165], ["S", "2a", 0.9279, 0, 0.317]], "relaxed_in": "r²SCAN", "starting_structure": "a calculated one from the Alexandria database"}, "ground_state": {"method": "r²SCAN", "program": "dft", "energy_above_hull_meV_per_atom": 29, "magnetic_order": "none"}, "notes_on_the_results": {"notes": ["The k-mesh may be coarse for the vibrations. It wasn't refined further, since a small error in their forces would change the static permittivity by under 4%.", "The least direct gap is only 0.90 eV in r²SCAN, whose gaps are usually too narrow, so the electronic permittivity and the figures that follow from it may be too large. In our tests r²SCAN's ε∞ was 7% above measurement in GaAs, but 29% in Cu₂O, whose band edge has d states.", "Of the 7.30 that the ions add to the mean permittivity, 1.58 comes from the vibration at 202 cm⁻¹ (kinetic energy 83% S and 11% Zn), 1.37 from that at 216 cm⁻¹ (78% S and 18% Zn) and 1.37 from that at 233 cm⁻¹ (69% S and 29% Zn). The lowest vibration that adds 0.1 or more is at 34 cm⁻¹ (80% Hg and 10% Zn), and adds 0.20. The polar vibrations' mean frequency, weighted by what each adds and taken over inverse squares, is 80 cm⁻¹.", "The lowest optical vibration's kinetic energy is 94% Hg, and the highest one's 95% S.", "The remaining notes are on the crystal's structure and ground state.", "Without spin–orbit coupling, a narrow gap in r²SCAN of a compound of Sb, Te, Hg or Tl can be too wide as well as too narrow."]}, "run_times": {"this_property": ["r²SCAN DFPT Γ-point phonons, permittivity and Born charges with their ground state (8 atoms, 128 k-points, further k-points of its own for the field's response): 67 s on 16 vCPUs (AMD EPYC)."]}}